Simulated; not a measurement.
{"formula": "CoTaS4", "space_group": "Pmn2_1", "property": "band gap", "method": {"name": "HSE06, without phonons or spin–orbit coupling, but for the values that name the coupling", "program": "dft", "known_error": "In our tests on eight compounds of Cr, Fe, Co or Ni without moments, HSE06's gap was always wider than the measured one, by 0.5 to 2.3 eV, about as much as it lay above plain r²SCAN's."}, "notes": ["If this gap lies between the filled and the empty d levels of Co, HSE06 may overstate it, since in pyrite it sets such levels over 1 eV farther apart than GW does (Zhang and Jiang, 2021, Front. Chem. 9, 747972).", "HSE06's band edges were sought on its k-mesh, at points where the ground state's bands lie at or near their edges, and where its own levels pointed to a narrower gap. So a place that symmetry doesn't fix is usually taken from those bands, and is only rough.", "The change that spin–orbit coupling makes to the gap is from HSE06 made self-consistent with it.", "Coordinates of k are in the reciprocal axes of the conventional cell."], "structure": {"cell": {"a": 3.354, "b": 11.272, "c": 11.67}, "sites": [["Co", "2a", 0, 0.03, 0], ["Co", "2a", 0, 0.2285, 0.494], ["Ta", "2a", 0, 0.5557, 0.9906], ["Ta", "2a", 0, 0.7549, 0.503], ["S", "2a", 0, 0.0558, 0.4016], ["S", "2a", 0, 0.181, 0.8676], ["S", "2a", 0, 0.3563, 0.1136], ["S", "2a", 0, 0.3797, 0.6258], ["S", "2a", 0, 0.555, 0.3807], ["S", "2a", 0, 0.7139, 0.8671], ["S", "2a", 0, 0.8574, 0.0923], ["S", "2a", 0, 0.9127, 0.6273]], "relaxed_in": "r²SCAN+rVV10", "starting_structure": "a guess, made by putting other elements into another crystal's structure, and relaxing or resizing it with learned potentials"}, "values": {"band_gap_eV": 0.41, "gap_type": "indirect", "valence_top_at": "near k = (0.03, 0.5, 0)", "conduction_bottom_at": "Γ", "least_direct_gap_eV": 0.46, "least_direct_gap_at": "zone-boundary point k = (0, 0.5, 0)", "band_gap_with_spin_orbit_eV": 0.41, "least_direct_gap_with_spin_orbit_eV": 0.46}, "ground_state": {"method": "r²SCAN+rVV10", "program": "dft", "energy_above_hull_meV_per_atom": 0, "band_gap_eV": 0.2, "band_gap_with_spin_orbit_eV": 0.2, "magnetic_order": "none"}, "notes_on_the_results": {"notes": ["At their nearest, the two edges' k-points lie 0.29 Å⁻¹ apart.", "The coupling changes the ground state's gap, and its direct gaps on average, by so little that the bands are taken not to be inverted by it."]}, "run_times": {"this_property": ["HSE06 single point with band energies, 2 runs (24 atoms, 32 k-points): 39 s (bands at 1 k-point) and 56 s (bands at 4 k-points) on 32 vCPUs (AMD EPYC).", "HSE06 single point with band energies, 4 runs (24 atoms): from 41 s (10 k-points, bands at 3 k-points) to 94 s (24 k-points, bands at 4 k-points) on 16 vCPUs (AMD EPYC), summing to 4.1 min.", "HSE06 single point (24 atoms, 32 k-points): 1.8 min on 32 vCPUs (AMD EPYC).", "HSE06 single point, 2 runs (24 atoms): 87 s (10 k-points) and 3.3 min (24 k-points) on 16 vCPUs (AMD EPYC).", "HSE06+SOC single point with band energies, 2 runs (24 atoms, 24 k-points): 8.7 min (bands at 1 k-point) and 13 min (bands at 4 k-points) on 16 vCPUs (AMD EPYC).", "Together these used 9.9 vCPU-hours."]}}